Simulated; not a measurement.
{"formula": "Cr4RuPt", "space_group": "F-43m", "property": "relaxed structure and formation energy", "method": {"name": "r²SCAN", "program": "dft", "known_error": "On alloys and other crystals with few anions or none in our tests, it missed measured formation enthalpies by 0.05 eV per atom and volumes by 1.5% on average. Its competing phases and elements may have used any of our builds. Put on one zero, their energies agreed within 0.13 meV per atom in nine of ten, but about one magnetic run in fifty ended in another state."}, "notes": ["A learned potential took the relaxation's first steps, and DFT finished it. No distortion of lower symmetry was looked for, except any that an order of spins or orbitals brings, so the crystal may be unstable against one.", "The values with spin–orbit coupling rest on a further run, with no atom moved. All the others leave it out.", "The hull is built from a list of measured and predicted phases of these elements, in the same method. Most of those were relaxed by a learned potential and then loosely by DFT, which in a few left the potential's cell as it was.", "In our tests the cohesive energies of 22 transition metals missed by 0.4 eV per atom on average, and a compound carries its elements' errors in proportion.", "The states at the Fermi level are averaged over about 0.1 eV.", "The formation energy is relative to antiferromagnetic bcc Cr, hcp Ru and fcc Pt.", "Our list of phases has no other structure of this formula, so none was compared.", "r²SCAN puts the magnetic metals Cr, Fe and Co too low in energy beside many of their compounds, so one that has been made can seem unstable, most of all where that element is among its competing phases. In our tests, the formation energies of CoSb, Co₂P, Zr₂Co, HfCo₂, FeGe, FeSi and Cr₃Si lay about 0.1 to 0.2 eV per atom above measured ones, but those of Pt's alloys with Cr or Fe (CrPt₃, FePt, FePt₃ and Fe₃Pt) lay about as far below."], "values": {"formation_energy_eV_per_atom": 0.122, "energy_above_hull_meV_per_atom": 281, "cohesive_energy_eV_per_atom": 4.2, "band_gap_eV": 0.0, "states_at_fermi_level_per_eV_per_atom": 0.53, "unenhanced_sommerfeld_coefficient_mJ_per_K2_per_mol_of_atoms": 1.25, "density_g_per_cm3": 11.37, "volume_Å3_per_atom": 12.27, "magnetic_order": "none", "formation_energy_with_spin_orbit_eV_per_atom": 0.122, "band_gap_with_spin_orbit_eV": 0.0, "states_at_fermi_level_with_spin_orbit_per_eV_per_atom": 0.53, "dimensions_of_bonding": 3, "is_polar": false, "nearest_neighbours_Å": {"Cr–Cr": 2.33, "Cr–Pt": 2.76, "Cr–Ru": 2.76}, "neighbours": {"Cr": "6 Cr (3 at 2.33 and 3 at 2.38 Å), 3 Pt at 2.76 Å and 3 Ru at 2.76 Å [icosahedron]", "Ru": "12 Cr at 2.76 Å and 4 Pt at 2.88 Å", "Pt": "12 Cr at 2.76 Å and 4 Ru at 2.88 Å"}, "lowest_mixture_of_other_formulas": [{"formula": "Cr", "share_of_atoms": 0.5}, {"formula": "CrPt", "space_group": "P4/mmm", "share_of_atoms": 0.333, "formation_energy_eV_per_atom": -0.477, "structure_is_from": "the Materials Project"}, {"formula": "Ru", "share_of_atoms": 0.167}], "energy_above_that_mixture_meV_per_atom": 281}, "structure": {"cell": {"a": 6.653}, "sites": [["Cr", "16e", 0.6236, 0.6236, 0.6236], ["Ru", "4a", 0, 0, 0], ["Pt", "4c", 0.25, 0.25, 0.25]], "relaxed_in": "r²SCAN", "before_relaxation": {"source": "a calculated one from the Alexandria database", "space_group": "F-43m", "cell": {"a": 6.709}, "sites": [["Cr", "16e", 0.6237, 0.6237, 0.6237], ["Ru", "4a", 0, 0, 0], ["Pt", "4c", 0.25, 0.25, 0.25]]}}, "notes_on_the_results": {"notes": ["No lower state came from starting with parallel or opposed spins."]}, "run_times": {"relaxation_and_ground_state": ["The learned potential PET-OMat, first guess at the structure, which DFT may not use (6 atoms): 8 s on 4 vCPUs (AMD EPYC).", "r²SCAN single point, 13 runs: from 6 s (6 atoms, 864 k-points, light settings) to 61 s (12 atoms, 432 k-points, spin-polarised, light settings) on 4 vCPUs (Intel Xeon), summing to 5.6 min.", "r²SCAN single point, 4 runs (12 atoms, spin-polarised, light settings): from 15 s to 17 s (both of those: 432 k-points) on 16 vCPUs, summing to 64 s.", "r²SCAN relaxation (6 atoms, 8×8×8 k-mesh, 6 steps): 12 s on 4 vCPUs (Intel Xeon).", "r²SCAN relaxation, 2 runs (12 atoms, 216 k-points, spin-polarised, 10 steps): 55 to 86 s each on 16 vCPUs (Intel Xeon).", "r²SCAN single point with band energies (6 atoms, 9×9×9 k-mesh, bands at 108 k-points): 12 s on 4 vCPUs (Intel Xeon).", "r²SCAN single point with density of states (6 atoms, 6×6×6 k-mesh, 12×12×12 k-mesh for the density of states): 7 s on 4 vCPUs (Intel Xeon).", "r²SCAN+SOC single point with density of states (6 atoms, 6×6×6 k-mesh, 12×12×12 k-mesh for the density of states): 11 s on 16 vCPUs (Intel Xeon).", "Together these used 83 vCPU-minutes."]}}